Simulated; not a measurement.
{"formula": "Ni3Ge2", "space_group": "Cmcm", "property": "electric field gradients and quadrupole couplings", "method": {"name": "r²SCAN", "program": "our DFT code", "known_error": "In our tests on 74 crystals, 83 quadrupole couplings of various elements lay typically 10% from the measured ones, and within 25% four times in five, though small ones can be far off."}, "notes": ["The gradients are for atoms at rest. Vzz is the tensor's principal value of largest size. A coupling is the size of eQVzz/h, for the isotope's tabulated quadrupole moment Q (Stone, IAEA, INDC(NDS)-0833, 2021). A site's number counts its element's sites in the structure's order."], "caution": "Some of these results are doubtful; see the notes after them.", "structure": {"cell": {"a": 3.237, "b": 11.33, "c": 6.972}, "sites": [["Ni", "4c", 0, 0.4699, 0.25], ["Ni", "8f", 0, 0.3422, 0.5574], ["Ge", "4a", 0, 0, 0], ["Ge", "4c", 0, 0.2572, 0.25]], "relaxed_in": "r²SCAN", "starting_structure": "a calculated one from the Open Quantum Materials Database"}, "values": {"sites": {"Ni1": {"Vzz_1e21_V_per_m2": -4.01, "asymmetry": 0.8, "isotope": "61Ni", "quadrupole_coupling_size_MHz": 15.7, "highest_NQR_line_MHz": 8.64}, "Ni2": {"Vzz_1e21_V_per_m2": 2.58, "asymmetry": 0.92, "isotope": "61Ni", "quadrupole_coupling_size_MHz": 10.1, "highest_NQR_line_MHz": 5.73}, "Ge1": {"Vzz_1e21_V_per_m2": -3.0, "asymmetry": 0.61, "Vzz_axis": "along a", "isotope": "73Ge", "quadrupole_coupling_size_MHz": 14.2, "highest_NQR_line_MHz": 2.3}, "Ge2": {"Vzz_1e21_V_per_m2": -8.36, "asymmetry": 0.43, "Vzz_axis": "along c", "isotope": "73Ge", "quadrupole_coupling_size_MHz": 39.6, "highest_NQR_line_MHz": 6.51}}}, "ground_state": {"method": "r²SCAN", "program": "our DFT code", "energy_above_hull_meV_per_atom": 44, "magnetic_order": "none"}, "notes_on_the_results": {"notes": ["By Löwdin's projections, Ge1's p orbital along the axis of Vzz holds 1.03 electrons, and the two across it 0.99 each on average; Ge2's p orbital along the axis of Vzz holds 1.13 electrons, and the two across it 0.96 each on average. These counts move charge from anions to cations, so they compare only between sites with like neighbours, and to about 0.03 electron. In our tests an imbalance of under 0.2 electron followed the gradient poorly.", "The gradient at Ni1 and Ni2 is less sure than the known error says. In our repeats of gradients over 0.3 × 10²¹ V/m² that passed our other checks, our DFT code's and VASP's sizes differed by over a quarter at 17 of 48 sites of Ni and 12 of 44 of Ir, against 4% of all others.", "At Ni1 and Ni2, a coarser mesh of k-points may change the gradient by up to a quarter, or by 0.04 × 10²¹ V/m² where it is small.", "Where the asymmetry is near 1, Vzz's sign and axis say little.", "The remaining notes are on the crystal's structure and ground state.", "The crystal lies 44 meV per atom above another structure of this formula, one built by analogy with a form of Ni₃Sn₂, in space group Pnma."]}, "run_times": {"this_property": ["Our DFT code, r²SCAN single point with electric field gradients, 2 runs (10 atoms): 25 s (1,470 k-points) and 37 s (3,456 k-points) on 16 vCPUs (AMD EPYC).", "Our DFT code, r²SCAN single point (10 atoms, 750 k-points): 66 s on 4 vCPUs (AMD EPYC).", "Together these used 21 vCPU-minutes."]}}